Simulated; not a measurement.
{"formula": "Au7As", "space_group": "Fm-3m", "property": "Bader charges", "method": {"name": "r²SCAN, with Bader's analysis of the density", "program": "our DFT code", "known_error": "In our tests on over 100 crystals, our DFT code's and VASP's mean charges of an element differed by 0.01 e in the median, and by about 0.3 e at most, in perchlorates, where our DFT code's match a calculation with all the electrons."}, "notes": ["A Bader charge is not an oxidation state: in a salt it's usually smaller, and in an alloy it also counts how the atoms share the space.", "Our own script averages the atoms' charges, and gives any maximum of the density on a bond between two like atoms of a non-metal or metalloid to those atoms.", "Electrons between the atoms, as in an electride, count as an atom's unless the density has a maximum there.", "The values leave out spin–orbit coupling."], "structure": {"cell": {"a": 8.282}, "sites": [["Au", "4a", 0, 0, 0], ["Au", "24d", 0, 0.25, 0.25], ["As", "4b", 0.5, 0.5, 0.5]], "relaxed_in": "r²SCAN", "starting_structure": "a calculated one from the Alexandria database"}, "values": {"mean_charges_e": {"Au": -0.03, "As": 0.22}, "mean_basin_volumes_Å3": {"Au": 17.9, "As": 16.6}}, "ground_state": {"method": "r²SCAN", "program": "our DFT code", "energy_above_hull_meV_per_atom": 130, "magnetic_order": "none"}, "run_times": {"this_property": ["Our DFT code, r²SCAN single point with Bader charges (8 atoms, 9×9×9 k-mesh): 16 s on 4 vCPUs (Intel Xeon)."]}}